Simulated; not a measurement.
{"formula": "Ra3Bi2MgO9", "space_group": "P-3m1", "property": "relaxed structure and formation energy", "method": {"name": "r²SCAN", "program": "dft", "known_error": "On oxides and halides in our tests, it missed measured formation enthalpies by 0.07 eV per atom and volumes by 1% on average."}, "notes": ["A learned potential took the relaxation's first steps, and DFT finished it. No distortion of lower symmetry was looked for, except any that an order of spins or orbitals brings, so the crystal may be unstable against one.", "The values with spin–orbit coupling rest on a further run, with no atom moved. All the others leave it out. In our tests on four compounds of Pb, formation energies lay 0.12 eV per atom below measured enthalpies on average without the coupling, and 0.03 below with it.", "The hull is built from a list of measured and predicted phases of these elements, in the same method. Most of those were relaxed by a learned potential and then loosely by DFT, which in a few left the potential's cell as it was.", "Without spin–orbit coupling, which lowers free atoms of Tl, Pb, Bi and Po, the cohesive energy is too high.", "A label such as Ra1 counts that element's sites, in the structure's order.", "The formation energy is relative to bcc Ra, rhombohedral Bi, hcp Mg and O₂ molecules.", "Our list of phases has no other structure of this formula, so none was compared.", "Nearly all the compounds of Ra from which the hull is built are copies of like elements' compounds, so a missing competing phase is likelier than usual.", "Radium has no stable isotope, so this crystal is radioactive."], "caution": "Some of these results are doubtful; see the notes after them.", "values": {"formation_energy_eV_per_atom": -2.107, "energy_above_hull_meV_per_atom": 0, "cohesive_energy_eV_per_atom": 4.52, "band_gap_eV": 0.0, "states_at_fermi_level_per_eV_per_atom": null, "unenhanced_sommerfeld_coefficient_mJ_per_K2_per_mol_of_atoms": null, "density_g_per_cm3": 9.09, "volume_Å3_per_atom": 15.4, "magnetic_order": "none", "formation_energy_with_spin_orbit_eV_per_atom": -2.045, "band_gap_with_spin_orbit_eV": 0.0, "states_at_fermi_level_with_spin_orbit_per_eV_per_atom": null, "dimensions_of_bonding": 3, "is_polar": false, "nearest_neighbours_Å": {"Bi–O": 2.07, "Mg–O": 2.14, "Ra–O": 2.99}, "neighbours": {"Ra1": "12 O (6 at 3.00 and 6 at 3.01 Å) [RaO₁₂ cuboctahedron]", "Ra2": "12 O (3 at 2.99, 6 at 3.01 and 3 at 3.05 Å) [RaO₁₂ cuboctahedron]", "Bi": "6 O (3 at 2.07 and 3 at 2.18 Å) [BiO₆ octahedron]", "Mg": "6 O at 2.14 Å [MgO₆ octahedron]", "O1": "2 Bi at 2.18 Å (180° apart) and 4 Ra (2 at 3.01 and 2 at 3.05 Å)", "O2": "1 Bi at 2.07 Å, 1 Mg at 2.14 Å and 4 Ra (1 at 2.99, 1 at 3.00 and 2 at 3.01 Å)"}, "shortest_distances_of_other_pairs_Å": {"Ra–Bi": 3.56, "Ra–Mg": 3.67}, "lowest_mixture_of_other_formulas": [{"formula": "Ra4Bi3MgO12", "space_group": "Im-3m", "share_of_atoms": 0.889, "formation_energy_eV_per_atom": -2.06, "structure_is_by_analogy": true}, {"formula": "RaO2", "space_group": "I4/mmm", "share_of_atoms": 0.067, "formation_energy_eV_per_atom": -1.966, "structure_is_by_analogy": true}, {"formula": "MgO", "space_group": "Fm-3m", "share_of_atoms": 0.044, "formation_energy_eV_per_atom": -2.973, "structure_is_from": "the Materials Project"}], "energy_above_that_mixture_meV_per_atom": -13}, "structure": {"cell": {"a": 6.013, "c": 7.377}, "sites": [["Ra", "1a", 0, 0, 0], ["Ra", "2d", "1/3", "2/3", 0.3392], ["Bi", "2d", "1/3", "2/3", 0.8216], ["Mg", "1b", 0, 0, 0.5], ["O", "3e", 0.5, 0, 0], ["O", "6i", 0.1669, 0.8331, 0.6691]], "relaxed_in": "r²SCAN", "before_relaxation": {"source": "a guess, made by putting other elements into another crystal's structure, with its cell estimated from like compounds, by learned potentials and a fit to DFT's volumes", "space_group": "P-3m1", "cell": {"a": 6.038, "c": 7.422}, "sites": [["Ra", "1a", 0, 0, 0], ["Ra", "2d", "1/3", "2/3", 0.3422], ["Bi", "2d", "1/3", "2/3", 0.8229], ["Mg", "1b", 0, 0, 0.5], ["O", "3e", 0.5, 0, 0], ["O", "6i", 0.1664, 0.8336, 0.6674]]}}, "notes_on_the_results": {"notes": ["Through its 12 O, Ra1 shares faces with 6 Ra, 6 Bi and 2 Mg, and corners with 12 Ra. Through its 12 O, Ra2 shares faces with 6 Ra, 5 Bi and 3 Mg, and corners with 12 Ra. Through its 6 O, Bi shares faces with 8 Ra, and corners with 3 Bi (Bi–O–Bi 180°) and 3 Mg. Through its 6 O, Mg shares faces with 8 Ra, and corners with 6 Bi.", "The relaxed crystal is itself among the listed phases, one built by analogy with a form of Ba₃Bi₂MgO₉.", "No moments survive from a start with parallel spins.", "It has no gap, as the valence and conduction bands overlap, by at least 0.04 eV.", "With spin–orbit coupling any gap is at most 0.01 eV.", "Its bands, in r²SCAN, touch or overlap only slightly, and that functional can close a real gap.", "No value is given for the states at the Fermi level or the Sommerfeld coefficient, since the states vary too steeply with energy there for an average to describe them."]}, "run_times": {"relaxation_and_ground_state": ["The learned potential PET-MAD, first guess at the structure, which DFT may not use (15 atoms): 13 s on 4 vCPUs (AMD EPYC).", "r²SCAN single point, 3 runs (15 atoms): from 14 s (100 k-points, light settings) to 33 s (100 k-points, spin-polarised, light settings) on 4 vCPUs (Intel Xeon), summing to 78 s.", "r²SCAN single point (15 atoms, 448 k-points): 17 s on 16 vCPUs (Intel Xeon).", "r²SCAN relaxation (15 atoms, 144 k-points, 6 steps): 37 s on 16 vCPUs (Intel Xeon).", "r²SCAN single point with band energies, 2 runs (15 atoms, 243 k-points): 8 s (bands at 117 k-points) and 44 s (bands at 394 k-points) on 16 vCPUs.", "r²SCAN single point with band energies, 2 runs (15 atoms, 243 k-points): 35 s (bands at 7 k-points) and 37 s (bands at 21 k-points) on 4 vCPUs (Intel Xeon).", "r²SCAN single point with density of states (15 atoms, 100 k-points, 800-point k-mesh for the density of states): 6 s on 16 vCPUs (AMD EPYC).", "r²SCAN+SOC single point with density of states (15 atoms, 100 k-points, 800-point k-mesh for the density of states): 90 s on 16 vCPUs (AMD EPYC).", "r²SCAN+SOC single point with band energies (15 atoms, 100 k-points, bands at 10 k-points): 23 s on 16 vCPUs (AMD EPYC).", "Together these used 71 vCPU-minutes."]}}